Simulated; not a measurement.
{"formula": "AgTeI3", "space_group": "P1", "property": "relaxed structure and formation energy", "method": {"name": "r²SCAN+rVV10", "program": "dft"}, "notes": ["The values with spin–orbit coupling rest on a further run, with no atom moved. All the others leave it out.", "The hull is built from a list of measured and predicted phases of these elements, in the same method. Most of those were relaxed by a learned potential and then loosely by DFT, which in a few left the potential's cell as it was.", "In our tests the cohesive energies of 22 transition metals missed by 0.4 eV per atom on average, and a compound carries its elements' errors in proportion.", "A label such as Ag1 counts that element's sites, in the structure's order.", "The formation energy is relative to fcc Ag, trigonal Te and solid I₂.", "Our list of phases has no other structure of this formula, so none was compared.", "r²SCAN+rVV10 puts Cu's and Ag's filled d levels too high, so such a compound's gap is typically 1 to 2 eV too narrow, and can close."], "caution": "Some of these results are doubtful; see the notes after them.", "values": {"formation_energy_eV_per_atom": -0.118, "energy_above_hull_meV_per_atom": 57, "cohesive_energy_eV_per_atom": 2.13, "band_gap_eV": 0.88, "gap_is_direct": false, "least_direct_gap_eV": 0.99, "density_g_per_cm3": 5.32, "volume_Å3_per_atom": 38.45, "magnetic_order": "none", "formation_energy_with_spin_orbit_eV_per_atom": -0.111, "band_gap_with_spin_orbit_eV": 0.8, "least_direct_gap_with_spin_orbit_eV": 0.84, "dimensions_of_bonding": 3, "is_polar": true, "nearest_neighbours_Å": {"Te–I": 2.77, "Ag–I": 2.79}, "neighbours": {"Ag1": "5 I (4 at 2.83 to 2.96 and 1 at 3.46 Å) and 1 Ag at 3.00 Å", "Ag2": "5 I (4 at 2.79 to 3.02 and 1 at 3.74 Å) and 1 Ag at 3.00 Å [1 more I at 4.01 Å]", "Te1": "3 I (1 at 2.79, 1 at 2.91 and 1 at 3.06 Å) and 1 Te at 2.84 Å", "Te2": "3 I (1 at 2.77, 1 at 3.29 and 1 at 3.32 Å) and 1 Te at 2.84 Å", "I1": "1 Ag at 2.89 Å and 1 Te at 2.91 Å (Ag–I–Te 124°)", "I2": "2 Ag at 2.86 and 3.74 Å and 2 Te at 3.06 and 3.29 Å", "I3": "3 Ag (1 at 2.83, 1 at 2.86 and 1 at 2.93 Å)", "I4": "1 Te at 2.77 Å, 1 I at 3.34 Å and 1 Ag at 3.46 Å", "I5": "3 Ag (1 at 2.79, 1 at 2.96 and 1 at 3.02 Å) and 1 Te at 3.32 Å", "I6": "1 Te at 2.79 Å and 1 I at 3.34 Å (Te–I–I 174°)"}, "lowest_mixture_of_other_formulas": [{"formula": "TeI4", "space_group": "Pnma", "share_of_atoms": 0.5, "formation_energy_eV_per_atom": -0.13, "structure_is_from": "the Materials Project"}, {"formula": "AgI", "space_group": "P6_3mc", "share_of_atoms": 0.3, "formation_energy_eV_per_atom": -0.269, "structure_is_from": "the Materials Project"}, {"formula": "AgTe2I", "space_group": "P2_1/c", "share_of_atoms": 0.2, "formation_energy_eV_per_atom": -0.148, "structure_is_by_analogy": true}], "energy_above_that_mixture_meV_per_atom": 57}, "structure": {"cell": {"a": 4.454, "b": 8.627, "c": 10.272, "alpha": 99.58, "beta": 97.64, "gamma": 93.19}, "sites": [["Ag", "1a", 0, 0, 0], ["Ag", "1a", 0.2583, 0.8609, 0.7553], ["Te", "1a", 0.4257, 0.456, 0.3747], ["Te", "1a", 1.1027, 0.274, 0.5246], ["I", "1a", 0.2021, 0.3278, 0.0964], ["I", "1a", 0.5571, 0.5839, 0.6748], ["I", "1a", 0.4805, 0.8006, 0.0228], ["I", "1a", 0.7867, 0.0558, 0.3157], ["I", "1a", 0.8077, 0.0704, 0.7303], ["I", "1a", 1.1096, 0.7242, 0.3574]], "relaxed_in": "r²SCAN+rVV10", "before_relaxation": {"source": "a calculated one from the Alexandria database", "space_group": "P1", "cell": {"a": 4.789, "b": 8.687, "c": 10.996, "alpha": 100.05, "beta": 95.51, "gamma": 93.78}, "sites": [["Ag", "1a", 0, 0, 0], ["Ag", "1a", 0.3006, 0.9045, 0.7694], ["Te", "1a", 0.2735, 0.4658, 0.3697], ["Te", "1a", 0.9904, 0.2873, 0.5221], ["I", "1a", 0.0746, 0.3277, 0.114], ["I", "1a", 0.3976, 0.5883, 0.6534], ["I", "1a", 0.4797, 0.8272, 0.0102], ["I", "1a", 0.6798, 0.06, 0.3368], ["I", "1a", 0.8334, 0.0817, 0.742], ["I", "1a", 0.9833, 0.7347, 0.3523]]}}, "notes_on_the_results": {"notes": ["DFT reaches this structure both by itself and after a learned potential has taken the relaxation's first steps. No distortion of lower symmetry was looked for, except any that an order of spins or orbitals brings, so the crystal may be unstable against one.", "The crystal's relaxation moved far from the starting structure.", "Through its 5 I, Ag1 shares edges with 2 Ag, and corners with 2 Ag (Ag–I–Ag 103°) and 3 Te. Through its 5 I, Ag2 shares edges with 4 Ag, and corners with 6 Te. Through its 3 I, Te1 shares corners with 3 Ag and 1 Te (Te–I–Te 53°). Through its 3 I, Te2 shares corners with 6 Ag and 1 Te (Te–I–Te 53°).", "No lower state came from starting with parallel or opposed spins.", "The band gap is indirect, from a point near k = (0.31, 0.28, 0.13) to the zone-boundary point k = (0, 0.5, 0). The least direct gap lies at the zone-boundary point k = (0, 0.5, 0). Here k is in the reciprocal axes of the conventional cell."], "on_the_method": {"known_error": "On compounds with a large volume per atom in our tests, it missed measured formation enthalpies by 0.06 eV per atom and volumes by 1.7% on average. Its competing phases and elements may have used any of our builds. Put on one zero, their energies agreed within 0.13 meV per atom in nine of ten, but about one magnetic run in fifty ended in another state."}}, "run_times": {"relaxation_and_ground_state": ["The learned potential PET-MAD, first guess at the structure, which DFT may not use (10 atoms): 12 s on 4 vCPUs (AMD EPYC).", "r²SCAN+rVV10 single point, 3 runs (10 atoms): from 6 s (36 k-points, spin-polarised, light settings) to 22 s (24 k-points, spin-polarised) on 16 vCPUs, summing to 40 s.", "r²SCAN+rVV10 single point, 3 runs (10 atoms): from 9 s (36 k-points, light settings) to 16 s (20 k-points, spin-polarised) on 4 vCPUs (AMD EPYC), summing to 37 s.", "r²SCAN+rVV10 relaxation, 4 runs (10 atoms): from 7 s (30 k-points, 2 steps) to 34 s (56 k-points, 15 steps) on 16 vCPUs (AMD EPYC), summing to 66 s.", "r²SCAN+rVV10 single point with band energies, 3 runs (10 atoms, 72 k-points): from 13 s (bands at 38 k-points) to 61 s (bands at 30 k-points) on 16 vCPUs, summing to 91 s.", "r²SCAN+rVV10+SOC single point with band energies (10 atoms, 36 k-points, bands at 14 k-points): 18 s on 16 vCPUs (AMD EPYC).", "Together these used 61 vCPU-minutes."]}}